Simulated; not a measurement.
{"formula": "LaPdGe2", "space_group": "Cmcm", "property": "phonon spectrum", "method": {"name": "harmonic phonons by finite displacements in r²SCAN", "program": "The DFT code for the forces and phonopy 4.13 for the interpolation, with our own scripts for the force constants and sums", "known_error": "In our tests on crystals that r²SCAN makes metals without moments, the entropy at 298 K was typically 2% from the measured one and at worst 13% too low (13 crystals), the highest optical frequency at Γ, without any longitudinal shift, typically 4% and at worst 14% (14), and the zone's boundary wasn't tested."}, "notes": ["The force constants are from frozen waves at 13 distinct wavevectors, on a superlattice that is at least 12 Å across.", "The electrons are smeared by 0.15 eV, which weakens any anomaly that comes from the Fermi surface.", "The sums over the modes are given whether or not the crystal survives to each temperature, and leave out anharmonicity, thermal expansion and the electrons' part.", "The k-points can move a metal's low modes far: in our tests a denser mesh raised one by half in one metal, and made a large imaginary one real in another.", "An instability that the Fermi surface causes between the calculated wavevectors could be missed, as could a weak one to a uniform strain.", "The Debye temperature is that of a Debye spectrum with the same mean frequency, and can lie far from the usual one, which rests on the sound waves.", "The dispersion's lines are in the reciprocal axes of the conventional cell, and run from Γ up to the wave that doubles the primitive cell. A point with * is interpolated, which is least sure for the lowest branches, and can make a real mode imaginary.", "Wavevectors q are in the reciprocal axes of the conventional cell. After ≡ comes the shortest equivalent one."], "caution": "The crystal's structure or ground state is in some doubt; see the notes after the results.", "structure": {"cell": {"a": 4.408, "b": 17.434, "c": 4.407}, "sites": [["La", "4c", 0, 0.1082, 0.25], ["Pd", "4c", 0, 0.3217, 0.25], ["Ge", "4c", 0, 0.4635, 0.25], ["Ge", "4c", 0, 0.7496, 0.25]], "relaxed_in": "r²SCAN", "starting_structure": "a calculated one from the Open Quantum Materials Database"}, "values": {"has_imaginary_modes": false, "highest_frequency_cm-1": 232, "optical_frequencies_at_gamma_cm-1": [64, 73, 73, 79, 82, 90, 102, 103, 108, 112, 124, 134, 159, 184, 185, 188, 192, 210, 214, 215, 232], "frequencies_at_zone_boundary_cm-1": {"q = (1, 0, 0) ≡ (0, 1, 0)": [41, 42, 54, 54, 67, 71, 78, 79, 80, 103, 104, 106, 111, 116, 120, 156, 183, 184, 193, 197, 206, 210, 215, 231], "q = (1, 0, 1/2) ≡ (0, 1, 1/2)": [61, 61, 72, 72, 81, 81, 91, 91, 101, 101, 106, 106, 121, 121, 155, 155, 184, 184, 199, 199, 200, 200, 224, 224], "q = (0, 0, 1/2)": [63, 63, 76, 76, 80, 80, 90, 90, 96, 96, 107, 107, 119, 119, 158, 158, 185, 185, 199, 199, 200, 200, 224, 224], "q = (1/2, 1/2, 0)": [63, 66, 72, 84, 86, 88, 90, 92, 94, 98, 100, 112, 116, 119, 120, 178, 182, 190, 190, 200, 204, 205, 213, 230], "q = (1/2, 1/2, 1/2)": [74, 74, 82, 82, 89, 89, 100, 100, 104, 104, 106, 106, 148, 148, 149, 149, 151, 151, 199, 199, 202, 202, 228, 228]}, "dispersion_cm-1": {"(ζ, 0, 0)": {"ζ = 0": [0, 0, 0, 64, 73, 73, 79, 82, 90, 102, 103, 108, 112, 124, 134, 159, 184, 185, 188, 192, 210, 214, 215, 232], "ζ = 1/4*": [36, 45, 74, 75, 77, 80, 81, 92, 93, 99, 105, 107, 108, 120, 128, 163, 183, 189, 195, 196, 199, 212, 217, 230], "ζ = 1/2": [63, 67, 71, 86, 87, 89, 90, 91, 94, 98, 100, 113, 116, 119, 119, 178, 183, 189, 190, 201, 204, 205, 213, 230], "ζ = 3/4*": [49, 52, 62, 67, 76, 78, 96, 97, 100, 102, 102, 103, 107, 112, 122, 157, 186, 191, 196, 197, 204, 207, 212, 231], "ζ = 1": [41, 42, 54, 54, 67, 71, 78, 79, 80, 103, 104, 106, 111, 116, 120, 156, 183, 184, 193, 197, 206, 210, 215, 231]}, "(0, ζ, 0)": {"ζ = 0": [0, 0, 0, 64, 73, 73, 79, 82, 90, 102, 103, 108, 112, 124, 134, 159, 184, 185, 188, 192, 210, 214, 215, 232], "ζ = 1/4*": [12, 12, 21, 64, 71, 72, 78, 79, 92, 102, 104, 108, 111, 124, 131, 158, 185, 185, 188, 192, 210, 213, 215, 232], "ζ = 1/2": [24, 24, 42, 63, 67, 67, 75, 78, 97, 99, 106, 108, 110, 123, 123, 157, 184, 186, 189, 192, 210, 211, 215, 232], "ζ = 3/4*": [35, 35, 59, 60, 62, 66, 72, 78, 93, 101, 106, 108, 109, 117, 121, 156, 184, 184, 193, 194, 208, 210, 215, 231], "ζ = 1": [41, 42, 54, 54, 67, 71, 78, 79, 80, 103, 104, 106, 111, 116, 120, 156, 183, 184, 193, 197, 206, 210, 215, 231]}, "(0, 0, ζ)": {"ζ = 0": [0, 0, 0, 64, 73, 73, 79, 82, 90, 102, 103, 108, 112, 124, 134, 159, 184, 185, 188, 192, 210, 214, 215, 232], "ζ = 1/8*": [18, 26, 43, 65, 75, 79, 80, 82, 92, 100, 103, 108, 109, 123, 135, 158, 181, 186, 192, 194, 209, 210, 217, 231], "ζ = 1/4*": [35, 49, 67, 74, 77, 78, 85, 90, 97, 99, 102, 104, 109, 120, 136, 163, 177, 190, 194, 199, 203, 206, 219, 229], "ζ = 3/8*": [50, 69, 70, 75, 77, 78, 92, 96, 97, 98, 100, 111, 114, 117, 141, 172, 174, 194, 195, 196, 202, 203, 222, 226], "ζ = 1/2": [63, 63, 76, 76, 80, 80, 90, 90, 96, 96, 107, 107, 119, 119, 158, 158, 185, 185, 199, 199, 200, 200, 224, 224]}}, "density_of_states": {"bin_width_cm-1": 20, "percent_of_modes": [0, 1, 3, 15, 18, 17, 7, 4, 5, 14, 10, 6]}, "mean_frequency_cm-1": 132, "mean_frequency_by_element_cm-1": {"La": 99, "Pd": 131, "Ge": 149}, "debye_temperature_of_the_mean_frequency_K": 253, "widest_gap_cm-1": 0, "zero_point_energy_meV_per_atom": 24.5, "vibrational_free_energy_meV_per_atom": {"50 K": 24, "100 K": 18, "200 K": -5, "298 K": -40, "600 K": -192, "1000 K": -453}, "vibrational_entropy_J_per_K_mol_atoms": {"50 K": 5.1, "100 K": 15.1, "200 K": 29.6, "298 K": 39.0, "600 K": 56.1, "1000 K": 68.8}, "isochoric_heat_capacity_J_per_K_mol_atoms": {"50 K": 10.0, "100 K": 18.4, "200 K": 22.9, "298 K": 24.0, "600 K": 24.7, "1000 K": 24.9}, "isochoric_specific_heat_at_298_K_J_per_g_K": 0.246, "mean_on_site_force_constant_N_per_m": {"La": 85, "Pd": 128, "Ge": 109}, "rms_displacement_along_one_axis_at_298_K_Å": {"La": 0.084, "Pd": 0.09, "Ge": 0.094}, "rms_displacement_along_one_axis_at_0_K_Å": {"La": 0.036, "Pd": 0.039, "Ge": 0.044}, "rms_displacement_by_axis_at_298_K_Å": {"La": {"a": 0.082, "b": 0.085, "c": 0.085}, "Pd": {"a": 0.094, "b": 0.085, "c": 0.09}, "Ge": {"a": 0.108, "b": 0.084, "c": 0.09}}}, "ground_state": {"method": "r²SCAN", "program": "dft", "energy_above_hull_meV_per_atom": 0, "magnetic_order": "none"}, "notes_on_the_results": {"notes": ["The zone's boundary is listed only where a wave doubles the cell. The softest mode there has 42% of its kinetic energy on Pd, 30% on La and 28% on Ge, and moves the atoms mostly along c.", "The spectrum has no gap wider than 6 cm⁻¹.", "The remaining notes are on the crystal's structure and ground state.", "Learned potentials relaxed some other structures of this formula and put them higher, and DFT didn't calculate them, so one may still be lower."]}, "run_times": {"this_property": ["r²SCAN single point (8 atoms, 512 k-points): 24 s on 4 vCPUs (AMD EPYC).", "r²SCAN single point, 73 runs: from 16 s (8 atoms, 512 k-points) to 6.2 min (64 atoms, 64 k-points) on 16 vCPUs (AMD EPYC), summing to 2.9 h.", "phonopy, phonon spectrum and thermal properties from given force constants (8 atoms): 1 s on 4 vCPUs (AMD EPYC).", "phonopy, phonon density of states from given force constants (8 atoms): 2 s on 4 vCPUs (AMD EPYC).", "phonopy, phonon dispersion from given force constants (8 atoms): 1 s on 4 vCPUs (AMD EPYC).", "Together these used 46 vCPU-hours."]}}